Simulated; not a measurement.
{"molecule": "BH2(OiPr)", "what": "How isopropoxyborane ionises, takes up an electron and breaks into ions, in the gas", "formula": "C3H9BO", "ligands": {"OiPr": "isopropoxo"}, "about": "Each species is calculated as one molecule in vacuum, in its lowest form found. Molecules are chosen to fill series, and some have never been made.", "series": ["The ions of MH2(OiPr), in the gas", "The ions of B(OiPr)X2, in the gas", "The ions of BH2X, in the gas", "The ions of BHₙ(OiPr), in the gas", "The ions of BH₃₋ₙ(OiPr)ₙ, in the gas", "Ions by the loss of H from MH2(OiPr), in the gas", "Ions by the loss of X from B(OiPr)X2, in the gas", "Ions by the loss of H from BH2X, in the gas", "Ions by the loss of OiPr from MH2(OiPr), in the gas", "Ions by the loss of OiPr from B(OiPr)X2, in the gas", "Ions by the loss of X from BH2X, in the gas", "Ions by the loss of OiPr from BHₙ(OiPr), in the gas"], "method": {"program": "PySCF 2.15.1, with density fitting. Our own code converges most of its orbitals, by direct minimisation, moves the atoms, and does some of its sums in a faster order.", "structures": "Relaxed in ωB97X-D3(BJ) and def2-TZVP (def2-SVP on C and H past 12 atoms), with core potentials beyond Kr, and with diffuse s and p functions for an anion. Differences of its forces gave the harmonic vibrations. Hirshfeld's charges and spins rest on spherical, spin-restricted Hartree–Fock atoms in their ground configurations, with fractional fillings.", "search": "A neutral's shapes, conformers and spins were searched with the learned potential OrbMol-v2, and then with DFT. Each ion was relaxed in its likely spins, first in def2-SVP, from the neutral's structure, from forms that the potential proposed and, with up to 8 atoms, from stretched and bent ones. It's the lowest form that any start reached, even if its bonds changed. Other isomers weren't searched for, and may lie lower.", "energies": "Differences of single points on those structures, with all electrons and scalar relativity (X2C), in x2c-TZVPPall with diffuse s, p and d functions (on H, x2c-TZVPall with a diffuse s). Each electronic state is the lowest found in ωB97X-D3(BJ), and the other methods start from it. Open shells are unrestricted, and so is a singlet where that was found to lower it. The main method is ωB97M-V, whose VV10 term is added after convergence, and B2GP-PLYP is a double hybrid. Each species has the spin that is lowest in ωB97M-V, unless all three other functionals put another lower. PBE0, and r²SCAN more so, tend to spread a hole or an extra electron too widely, which makes such ions too stable. An anion counts only if it holds its electron, in ωB97M-V and at its own structure, since the energy of one that doesn't depends on the basis.", "CCSD(T)": "On BHandHLYP's determinant of the same state, in x2c-QZVPPall with diffuse s to f functions (on H, x2c-TZVPPall with diffuse s and p). The empty orbitals are cut to the natural ones with fillings over about 10⁻⁴, and MP2 adds the rest. The valence is correlated, with the outer core of groups 1 to 12 and the filled d shell of groups 13 and 14. It isn't extrapolated to a complete basis.", "shared_terms": "Every method's value includes the same spin–orbit shift, from two-component X2C with Boettger's screening, in a split-valence basis, with 30% exact and 70% non-collinear Slater exchange, whose spin part is scaled where a transition metal's spin would otherwise change. In tests that scaling itself lowered a state by up to 0.14 eV (2% of an ionisation energy), and which states had it isn't recorded. The shift can also miss much of a degenerate level's lowering, which matters most in small radicals of heavy metals. Adiabatic values and thresholds are for 0 K, with the same unscaled zero-point energies. Vertical ones have none. An affinity is positive where the anion lies below the neutral.", "neutrals_whose_search_was_refined_in_PBE0-D3(BJ)_in_dft": ["BH2(OiPr)", "BH(OiPr)", "BH2", "OiPr"]}, "checks_against_measurements": ["On 58 measured vertical ionisation energies of main-group molecules (all closed-shell, and mostly halides, hydrides and organics), ωB97M-V is off by a mean of 0.14 eV (1.3%), which passes the limit of 3% that was set beforehand, as do its trends. It had no case like this one, so this counts as unchecked.", "On 34 measured adiabatic ionisation energies of main-group molecules (mostly small hydrides, halides and alkyls, and none of Ga, In, Sn or Zn), ωB97M-V is off by a mean of 0.16 eV (1.6%), which passes the limit of 3% that was set beforehand, as do its trends. It had no case like this one, so this counts as unchecked.", "On 16 measured thresholds of dissociative ionisation (of halomethanes, three hydrides and three carbonyls), ωB97M-V is off by a mean of 0.25 eV (2.1%), which passes the limit of 3% that was set beforehand, as do its trends. It had no case like this one, so this counts as unchecked.", "Vertical affinities and the other thresholds have no check of their own."], "check_of_the_search": "120 of these molecules, of up to 25 atoms, were drawn at random and calculated again from other starts, with twice the search. Of 63 main-group ones, 59 kept their ionisation energies and adiabatic affinity within 0.05 eV (about 0.5% of an ionisation energy), and in 1 a value changed by over 0.2 eV or only one search found the ion. Of 57 with a transition metal, 54 kept their ionisation energies and adiabatic affinity within 0.05 eV (about 0.5% of an ionisation energy), and in none a value changed by over 0.2 eV or only one search found the ion.", "check_in_a_second_code": "Psi4 1.11 repeated ωB97M-V's single points for 56 small molecules drawn at random, from its own first guess and with no search for the electronic state. Of 99 adiabatic ionisation energies and affinities, 88 agree within 0.02 eV (about 0.2% of an ionisation energy, or 1% of an affinity), and 9 differ by over 0.1 eV. In 8 of those Psi4's total energies are the higher, as they would be if it stopped in a higher state. The median difference is 0.3 meV. ", "doubts": ["Some of these results are doubtful; see the notes after them."], "ionisation": {"vertical_ionisation_energy": {"eV": {"ωB97M-V": 11.0, "PBE0-D3(BJ)": 10.75, "r²SCAN-D4": 10.5, "B2GP-PLYP-D3(BJ)": 11.16, "CCSD(T)": 11.24}, "agreement": "They agree on its sign, and span 0.74 eV (7% of ωB97M-V's).", "of_which_eV": {"spin–orbit": 0.0}}, "adiabatic_ionisation_energy": {"eV": {"ωB97M-V": 9.96, "PBE0-D3(BJ)": 9.74, "r²SCAN-D4": 9.54, "B2GP-PLYP-D3(BJ)": 10.04, "CCSD(T)": 10.18}, "agreement": "They agree on its sign, and span 0.64 eV (6% of ωB97M-V's).", "of_which_eV": {"zero-point": -0.17, "spin–orbit": 0.0}}, "the_ion's_relaxation_from_the_neutral's_structure_in_ωB97M-V_eV": -0.87, "the_orbital_that_is_emptied_in_ωB97M-V": {"percent_on": {"O 2p": 40, "H 1s": 37, "B 2p": 11, "C 2p": 6}, "rms_radius_Å": 1.7, "without_that_electron_it_is_a": "doublet"}}, "attachment": {"notes": ["At the neutral's structure, BH2(OiPr)⁻ isn't bound in these calculations, so no vertical affinity is given.", "No form of BH2(OiPr)⁻ was found that holds its electron and lies less than 1 eV above BH2(OiPr), in ωB97X-D3(BJ) and without zero-point energy."]}, "breaking": {"a_threshold_is": "The least energy that an electron has to bring, for two parts at rest in their lowest forms. An ion can appear later than that, since no barrier or rate of breaking is calculated, and attachment happens only at the molecule's resonances, which aren't calculated either. A negative threshold means that the step gives out energy. To break a bond into neutrals or an ion pair, an electron usually has to excite the molecule first, which can take several eV more than the energy given. Only the breaks that are listed were calculated, and another, such as one within a ligand or the loss of H2 or HX, may need less.", "breaks": [{"parts": [{"species": "BH(OiPr)", "name": "hydrido(isopropoxo)boron", "spins": {"BH(OiPr)": "doublet", "BH(OiPr)⁺": "singlet", "BH(OiPr)⁻": "singlet"}, "in_ωB97M-V_eV": {"adiabatic ionisation energy": 5.86, "adiabatic electron affinity": 0.16}}, {"species": "H", "name": "hydrogen atom", "spins": {"H": "doublet", "H⁺": "singlet", "H⁻": "singlet"}, "in_ωB97M-V_eV": {"adiabatic ionisation energy": 13.45, "adiabatic electron affinity": 0.76}}], "thresholds": [{"bond dissociation energy at 0 K": "BH2(OiPr) → BH(OiPr) + H", "eV": {"ωB97M-V": 4.46, "PBE0-D3(BJ)": 4.24, "r²SCAN-D4": 4.2, "B2GP-PLYP-D3(BJ)": 4.35, "CCSD(T)": 4.42}, "agreement": "They agree on its sign, and span 0.26 eV (6% of ωB97M-V's).", "of_which_eV": {"zero-point": -0.3, "spin–orbit": 0.0}}, {"dissociative ionisation": "e⁻ + BH2(OiPr) → BH(OiPr)⁺ + H + 2 e⁻", "eV": {"ωB97M-V": 10.32, "PBE0-D3(BJ)": 10.35, "r²SCAN-D4": 10.36, "B2GP-PLYP-D3(BJ)": 10.26, "CCSD(T)": 10.41}, "agreement": "They agree on its sign, and span 0.15 eV (1% of ωB97M-V's).", "of_which_eV": {"zero-point": -0.28, "spin–orbit": 0.0}, "dissociation_energy_of_BH2(OiPr)⁺_into_these_in_ωB97M-V_eV": 0.36}, {"dissociative ionisation": "e⁻ + BH2(OiPr) → BH(OiPr) + H⁺ + 2 e⁻", "eV": {"ωB97M-V": 17.91, "PBE0-D3(BJ)": 17.88, "r²SCAN-D4": 17.81, "B2GP-PLYP-D3(BJ)": 17.93, "CCSD(T)": 18.03}, "agreement": "They agree on its sign, and span 0.22 eV (1% of ωB97M-V's).", "of_which_eV": {"zero-point": -0.3, "spin–orbit": 0.0}, "dissociation_energy_of_BH2(OiPr)⁺_into_these_in_ωB97M-V_eV": 7.96}, {"dissociative attachment": "e⁻ + BH2(OiPr) → BH(OiPr)⁻ + H", "eV": {"ωB97M-V": 4.3, "PBE0-D3(BJ)": 4.26, "r²SCAN-D4": 4.25, "B2GP-PLYP-D3(BJ)": 4.37, "CCSD(T)": 4.26}, "agreement": "They agree on its sign, and span 0.12 eV (3% of ωB97M-V's).", "of_which_eV": {"zero-point": -0.36, "spin–orbit": 0.0}}, {"dissociative attachment": "e⁻ + BH2(OiPr) → BH(OiPr) + H⁻", "eV": {"ωB97M-V": 3.7, "PBE0-D3(BJ)": 3.66, "r²SCAN-D4": 3.53, "B2GP-PLYP-D3(BJ)": 3.84, "CCSD(T)": 3.7}, "agreement": "They agree on its sign, and span 0.31 eV (8% of ωB97M-V's).", "of_which_eV": {"zero-point": -0.3, "spin–orbit": 0.0}}, {"ion pair": "e⁻ + BH2(OiPr) → BH(OiPr)⁺ + H⁻ + e⁻", "eV": {"ωB97M-V": 9.56, "PBE0-D3(BJ)": 9.77, "r²SCAN-D4": 9.68, "B2GP-PLYP-D3(BJ)": 9.75, "CCSD(T)": 9.69}, "agreement": "They agree on its sign, and span 0.21 eV (2% of ωB97M-V's).", "of_which_eV": {"zero-point": -0.28, "spin–orbit": 0.0}}]}, {"parts": [{"species": "BH2", "name": "boron dihydride", "spins": {"BH2": "doublet", "BH2⁺": "singlet", "BH2⁻": "triplet"}, "in_ωB97M-V_eV": {"adiabatic ionisation energy": 8.16, "adiabatic electron affinity": 0.27}}, {"species": "OiPr", "name": "isopropoxyl radical", "spins": {"OiPr": "doublet", "OiPr⁺": "singlet", "OiPr⁻": "singlet"}, "in_ωB97M-V_eV": {"adiabatic ionisation energy, to OiPr⁺ (rearranged)": 5.56, "adiabatic electron affinity": 1.72}, "notes": ["OiPr⁺ has 1 stretched or broken C–H bond (1.89 Å) and 1 new O–H contact at a bonding distance (0.98 Å).", "In the search's def2-SVP, the lowest form with the neutral's bonds is a triplet 4.2 eV higher, which may not be a minimum."]}], "thresholds": [{"bond dissociation energy at 0 K": "BH2(OiPr) → BH2 + OiPr", "eV": {"ωB97M-V": 6.09, "PBE0-D3(BJ)": 5.88, "r²SCAN-D4": 5.76, "B2GP-PLYP-D3(BJ)": 6.04, "CCSD(T)": 6.11}, "agreement": "They agree on its sign, and span 0.35 eV (6% of ωB97M-V's).", "of_which_eV": {"zero-point": -0.31, "spin–orbit": 0.0}}, {"dissociative ionisation": "e⁻ + BH2(OiPr) → BH2⁺ + OiPr + 2 e⁻", "eV": {"ωB97M-V": 14.25, "PBE0-D3(BJ)": 14.3, "r²SCAN-D4": 14.3, "B2GP-PLYP-D3(BJ)": 14.25, "CCSD(T)": 14.32}, "agreement": "They agree on its sign, and span 0.07 eV (0% of ωB97M-V's).", "of_which_eV": {"zero-point": -0.23, "spin–orbit": 0.0}, "dissociation_energy_of_BH2(OiPr)⁺_into_these_in_ωB97M-V_eV": 4.29}, {"dissociative ionisation": "e⁻ + BH2(OiPr) → BH2 + OiPr⁺ (rearranged) + 2 e⁻", "eV": {"ωB97M-V": 11.65, "PBE0-D3(BJ)": 11.53, "r²SCAN-D4": 11.44, "B2GP-PLYP-D3(BJ)": 11.63, "CCSD(T)": 11.77}, "agreement": "They agree on its sign, and span 0.33 eV (3% of ωB97M-V's).", "of_which_eV": {"zero-point": -0.26, "spin–orbit": 0.0}, "dissociation_energy_of_BH2(OiPr)⁺_into_these_in_ωB97M-V_eV": 1.7}, {"dissociative attachment": "e⁻ + BH2(OiPr) → BH2⁻ + OiPr", "eV": {"ωB97M-V": 5.82, "PBE0-D3(BJ)": 5.47, "r²SCAN-D4": 5.27, "B2GP-PLYP-D3(BJ)": 5.89, "CCSD(T)": 5.85}, "agreement": "They agree on its sign, and span 0.62 eV (11% of ωB97M-V's).", "of_which_eV": {"zero-point": -0.33, "spin–orbit": 0.0}}, {"dissociative attachment": "e⁻ + BH2(OiPr) → BH2 + OiPr⁻", "eV": {"ωB97M-V": 4.37, "PBE0-D3(BJ)": 4.25, "r²SCAN-D4": 4.08, "B2GP-PLYP-D3(BJ)": 4.26, "CCSD(T)": 4.28}, "agreement": "They agree on its sign, and span 0.29 eV (7% of ωB97M-V's).", "of_which_eV": {"zero-point": -0.36, "spin–orbit": 0.0}}, {"ion pair": "e⁻ + BH2(OiPr) → BH2⁻ + OiPr⁺ (rearranged) + e⁻", "eV": {"ωB97M-V": 11.39, "PBE0-D3(BJ)": 11.13, "r²SCAN-D4": 10.95, "B2GP-PLYP-D3(BJ)": 11.49, "CCSD(T)": 11.51}, "agreement": "They agree on its sign, and span 0.56 eV (5% of ωB97M-V's).", "of_which_eV": {"zero-point": -0.28, "spin–orbit": 0.0}}]}], "notes": ["In ωB97M-V the lowest dissociative ionisation here is e⁻ + BH2(OiPr) → BH(OiPr)⁺ + H + 2 e⁻, at 10.32 eV. It's the lowest in the other methods too.", "In ωB97M-V the lowest dissociative attachment here is e⁻ + BH2(OiPr) → BH(OiPr) + H⁻, at 3.70 eV. It's the lowest in the other methods too."]}, "structures": [{"species": "BH2(OiPr)", "spin": "singlet", "in_ωB97X-D3(BJ)": {"parts": [{"part": "B", "count": 1, "Hirshfeld_charge_e": 0.18}, {"part": "H", "count": 2, "distances_Å": {"B–H": 1.2}, "Hirshfeld_charge_e": -0.07}, {"part": "OiPr", "count": 1, "distances_Å": {"B–O": 1.342}, "Hirshfeld_charge_e": -0.04}], "angles_degrees": {"H–B–H": [122], "H–B–O": [117, 120]}, "zero_point_energy_eV": 3.29, "atoms_Å": "B 0.000 0.000 0.000; H 0.554 -0.599 -0.881; H -0.939 -0.459 0.603; C -0.640 3.310 0.711; C -0.112 2.029 1.341; C 0.953 2.282 2.397; O 0.469 1.222 0.300; H -1.095 3.955 1.479; H -1.402 3.084 -0.050; H 0.180 3.864 0.228; H -0.949 1.463 1.787; H 1.812 2.811 1.955; H 0.546 2.898 3.214; H 1.312 1.333 2.823"}}, {"species": "BH2(OiPr)⁺", "spin": "doublet", "⟨S²⟩_in_ωB97M-V": 0.76, "starts_relaxed": {"by the learned potential": 26, "by DFT": 2}, "in_ωB97X-D3(BJ)": {"parts": [{"part": "B", "count": 1, "Hirshfeld_charge_e": 0.35, "Hirshfeld_spin": 0.11}, {"part": "H", "count": 2, "distances_Å": {"B–H": 1.221}, "Hirshfeld_charge_e": 0.08, "Hirshfeld_spin": 0.15}, {"part": "OiPr", "count": 1, "distances_Å": {"B–O": 1.287}, "Hirshfeld_charge_e": 0.5, "Hirshfeld_spin": 0.57}], "angles_degrees": {"H–B–H": [117], "H–B–O": [121, 122]}, "zero_point_energy_eV": 3.12, "atoms_Å": "B 0.000 0.000 0.000; H 0.350 -1.122 0.328; H 0.080 0.278 -1.192; C -1.191 3.125 0.699; C -0.579 2.093 1.645; C 0.782 2.425 2.205; O -0.480 0.847 0.842; H -1.365 4.032 1.298; H -2.154 2.786 0.294; H -0.496 3.369 -0.118; H -1.309 1.806 2.419; H 1.496 2.671 1.404; H 0.675 3.309 2.851; H 1.177 1.604 2.821"}}], "notes_on_the_results": {"doubts": ["The singlet of BH2⁻ lies too close to its triplet to be sure of its spin."]}, "run_times": ["ωB97X-D3(BJ) relaxations of a neutral species, with its vibrations, and its single points in four functionals and with spin–orbit coupling, and its ions at that structure, its Hartree–Fock orbitals and its dipole in small fields, in PySCF, 5 runs (1 to 14 atoms): 6 to 657 s each on 4 vCPUs (AMD EPYC).", "CCSD(T) in a quadruple-zeta basis, in PySCF, 11 runs (11 to 14 atoms): 56 to 746 s each on 8 vCPUs (AMD EPYC).", "search over the ions' shapes, conformers and spins, with the learned potential OrbMol-v2, 4 runs (3 to 14 atoms): 17 to 86 s each on 4 vCPUs (AMD EPYC).", "ωB97X-D3(BJ) relaxations of a cation, with its vibrations, and its single points in four functionals and with spin–orbit coupling, in PySCF, 5 runs (1 to 14 atoms): 4 to 429 s each on 4 vCPUs (AMD EPYC, Intel Xeon).", "ωB97X-D3(BJ) relaxations of an anion, in PySCF (14 atoms): 361 s on 4 vCPUs (AMD EPYC).", "ωB97X-D3(BJ) relaxations of an anion, with its vibrations, and its single points in four functionals and with spin–orbit coupling, in PySCF, 4 runs (1 to 13 atoms): 4 to 451 s each on 4 vCPUs (AMD EPYC).", "CCSD(T) in a quadruple-zeta basis, in PySCF, 6 runs (1 to 3 atoms): 4 to 11 s each on 4 vCPUs (AMD EPYC)."]}